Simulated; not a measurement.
{"formula": "Ti4NbB6", "space_group": "Cmmm", "property": "orbital make-up of the electronic states", "method": {"name": "r²SCAN, with Löwdin's projections of the states", "program": "our DFT code", "known_error": "In our tests on 61 crystals, our DFT code and VASP agreed within 0.05 eV on a centre and 1 point on a share nine times in ten, but another choice of orbitals often changes a share by 10 to 60% of itself, and typically moves a centre by 0.1 eV, or by 0.3 for an early metal's d and 0.7 for a metal's p."}, "notes": ["Our DFT code projects the states on free atoms' orbitals, made orthogonal by Löwdin's method, and our own script averages over energy, so counts and shares are approximate.", "A shell's centre is the mean energy of the middle 80% of its filled states, over all its element's atoms, and its marks are the means around their 10% and 90% points. Its count includes its share of the bonds, so a formally empty shell has one too.", "Energies are from the Fermi level, and states are counted down to −17 eV. A shell may have gaps between its marks, so its centre is a mean and needn't be a level. Weight in a distant band can pull a mark far out, and the centre too.", "Densities of states are of both spins, and are converged to about 5%, except beside narrow peaks and in dips. Those at the Fermi level are averaged over about 0.1 eV, so beside a steep edge they take in its tail.", "The rest of the states lies in shells that aren't named, such as most elements' outer s, or in no orbital, as between the atoms. Most metals' empty p shells aren't projected on, so their neighbours' counts and shares take in part of that weight."], "structure": {"cell": {"a": 3.054, "b": 22.302, "c": 3.285}, "sites": [["Ti", "4i", 0, 0.3846, 0], ["Ti", "4j", 0, 0.195, 0.5], ["Nb", "2a", 0, 0, 0], ["B", "4i", 0, 0.2719, 0], ["B", "4j", 0, 0.0834, 0.5], ["B", "4j", 0, 0.4589, 0.5]], "relaxed_in": "r²SCAN", "starting_structure": "a calculated one from the Open Quantum Materials Database"}, "values": {"filled_shells": {"Ti 3d": {"electrons_per_atom": 2.8, "centre_eV": -1.82, "lower_mark_eV": -5.4, "upper_mark_eV": -0.3}, "Nb 4d": {"electrons_per_atom": 4.0, "centre_eV": -3.97, "lower_mark_eV": -9.3, "upper_mark_eV": -1.1}, "B 2p": {"electrons_per_atom": 2.6, "centre_eV": -4.09, "lower_mark_eV": -8.6, "upper_mark_eV": -1.6}}, "states_at_the_fermi_level_per_eV_per_atom": 0.42, "mean_states_per_eV_per_atom_in_ranges_from_the_fermi_level": {"−1.5 to 0 eV": 0.46, "−0.3 to 0 eV": 0.44, "0 to 0.3 eV": 0.36, "0 to 1.5 eV": 0.3}, "shares_at_the_fermi_level_percent": {"Ti 3d": 74, "Nb 4d": 11, "B 2p": 11, "the rest": 4}, "states_at_the_fermi_level_per_eV_per_atom_of_its_element": {"Ti 3d": 0.86, "Nb 4d": 0.53, "B 2p": 0.083}}, "ground_state": {"method": "r²SCAN", "program": "our DFT code", "energy_above_hull_meV_per_atom": 32, "magnetic_order": "none"}, "notes_on_the_results": {"notes": ["Within 1.5 eV of the Fermi level the density of states, per eV and atom and averaged over about 0.1 eV, is highest (0.78) at −0.45 eV. It stays above half of that from −0.72 to +0.08 eV. Within 1.5 eV of the Fermi level it is lowest (0.16) at +0.75 eV."]}, "run_times": {"this_property": ["Our DFT code, r²SCAN single point with density of states (11 atoms, 1,584 k-points, 9,680-point k-mesh for the density of states): 50 s on 16 vCPUs (AMD EPYC)."]}}